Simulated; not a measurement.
{"formula": "BaSb2B2O7", "space_group": "R32", "property": "point defect", "of": {"defect": "F on O's site", "site": ["O", "3b", 0, 0, 0.5]}, "method": {"name": "HSE06 supercell at one k-point, with the atoms held where r²SCAN left them after a search in PBEsol, and corrected for its size", "program": "VASP 6.6.1, with our DFT code for the band gap and the permittivities, and pydefect 0.10.1 for the correction"}, "notes": ["Charges from +1 to −1 were calculated, in a supercell of 72 atoms whose images lie 10.2 Å apart. There, at one mean-value k-point, away from Γ, VASP relaxed nine defect structures with PBEsol, and then, with r²SCAN, the best at each charge that the defect held. A relaxation stops, often at its first step in the second functional, once it is predicted to gain under 4 meV more in the first or 8 meV in the second, and that gain is counted. One that runs out of steps may have up to 50 meV left. The size correction (after Kumagai and Oba) uses a static permittivity of 12.1 to 14.1 by axis. Of two sites it is on the one that is lowest at a charge of +1, by 0.31 eV in PBEsol. Its other charges were started only there, and on another site its levels may differ.", "Only the nearest neighbours are listed, so longer bonds may be left out.", "The remaining notes are on the crystal's structure and ground state.", "The gap in r²SCAN is typically 20 to 30% too narrow, by our tests."], "caution": "Some of these results are doubtful; see the notes after them.", "structure": {"cell": {"a": 5.102, "c": 22.035}, "sites": [["Ba", "3a", 0, 0, 0], ["Sb", "6c", 0, 0, 0.209], ["B", "6c", 0, 0, 0.4337], ["O", "3b", 0, 0, 0.5], ["O", "18f", 0.0282, 0.5672, 0.0749]], "relaxed_in": "r²SCAN", "starting_structure": "a calculated one, made by putting other elements into a structure from the Materials Project or the Crystallography Open Database and relaxing it with the learned potential PET-OMat"}, "values": {"host_band_gap_eV": 3.59, "stable_charges": [1, 0], "further_charges_may_be_stable": true, "transition_levels": [{"charges": "+1/0", "above_valence_band_eV": null, "below_conduction_band_eV": null}]}, "ground_state": {"method": "r²SCAN", "program": "our DFT code", "energy_above_hull_meV_per_atom": 8, "magnetic_order": "none"}, "notes_on_the_results": {"notes": ["VASP then ran HSE06 on two of the defect's structures and on the perfect cell, with the atoms held. Those are the states that were stable in r²SCAN or might become so, and the hybrid hasn't tested any other charge. The valence-band top is the perfect cell's highest level, moved by r²SCAN's step from its k-point to the true top, and the gap of 3.6 eV is HSE06's by our DFT code. These values leave out spin–orbit coupling, which hardly changes the ground state's gap.", "As the Fermi level rises through the gap, the defect's charge goes from +1 to 0. (+1/0) isn't settled: at a charge of 0, the study in r²SCAN, with self-interaction taken out, traps its electron, and the hybrid binds it less than that study does, and by under 0.6 eV if at all, on a structure from that study. It isn't known whether the defect can turn negative.", "Counting from the valence-band top, the study from r²SCAN's energies, in the same gap, has (+1/0) at 2.89 eV. That study's energy at a charge of 0 isn't plain r²SCAN's, whose self-interaction tends to spread a carrier. The trapped electron's energy is taken from its orbital, as calculated in the same structure without that carrier. Not all of that study's levels are settled.", "At a charge of +1, it has 1 B at 1.51 Å, where O had 2 B at 1.46 Å (of which 1 B is now 2.37 Å away), and lies 0.3 Å off the site.", "With self-interaction taken out, the study in r²SCAN traps an electron 0.69 eV from the conduction-band bottom, at a charge of 0. Methods can differ by half an eV or more on such a carrier, even on one structure.", "These further numbers aren't settled. A state at a charge of 0 isn't counted, since a carrier is bound less than in r²SCAN with its self-interaction taken out. If it is counted, then by HSE06's own states, at +1 and 0, (+1/0) lies 0.25 eV below the conduction-band bottom.", "No starting structure put a second electron into the first one's distortion, so a state with two may lie lower than any here, which would deepen its level or add one.", "HSE06 often makes so wide a gap too narrow, by a few tenths of an eV or, in the widest, by over 2 eV, so levels may lie further from one edge or both than is given, and one just inside the true gap may be missed."], "on_the_method": {"known_error": "Twenty donors' levels were 0.13 eV from measured ones on average, but the eight deeper than 0.1 eV were 0.3 off and the worst 1.2."}}, "run_times": {"this_property": ["Our DFT code, r²SCAN single point (12 atoms, 64 k-points): 6 s on 4 vCPUs (AMD EPYC).", "Our DFT code, HSE06 single point with band energies (12 atoms, 64 k-points, bands at 4 k-points): 79 s on 16 vCPUs (Intel Xeon).", "Our DFT code, r²SCAN single point with band energies (12 atoms, 108 k-points, bands at 4 k-points): 10 s on 4 vCPUs (Intel Xeon).", "Our DFT code, r²SCAN DFPT Γ-point phonons, permittivity and Born charges with their ground state (12 atoms, 64 k-points, further k-points of its own for the field's response): 96 s on 4 vCPUs (Intel Xeon Platinum 8175M).", "Our DFT code, r²SCAN DFPT Γ-point phonons with their ground state (12 atoms, 196 k-points): 26 s on 16 vCPUs (Intel Xeon).", "pydefect, finite-size charge corrections, 12 runs: 2 to 4 s each on 4 vCPUs, summing to 30 s.", "Its runs, timed or not, include those on the perfect crystal, and the semilocal search for the defect's structures."]}}